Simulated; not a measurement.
{"formula": "Sc3Ni2Ge4", "space_group": "C2/m", "property": "electric field gradients and quadrupole couplings", "method": {"name": "r²SCAN", "program": "our DFT code", "known_error": "In our tests on 74 crystals, 83 quadrupole couplings of various elements lay typically 10% from the measured ones, and within 25% four times in five, though small ones can be far off."}, "notes": ["The gradients are for atoms at rest. Vzz is the tensor's principal value of largest size. A coupling is the size of eQVzz/h, for the isotope's tabulated quadrupole moment Q (Stone, IAEA, INDC(NDS)-0833, 2021). A site's number counts its element's sites in the structure's order.", "The gradient at Ni is less sure than the known error says. In our repeats of gradients over 0.3 × 10²¹ V/m² that passed our other checks, our DFT code's and VASP's sizes differed by over a quarter at 17 of 48 sites of Ni and 12 of 44 of Ir, against 4% of all others."], "caution": "Some of these results are doubtful; see the notes after them.", "structure": {"cell": {"a": 10.229, "b": 3.968, "c": 7.672, "beta": 107.5}, "sites": [["Sc", "2a", 0, 0, 0], ["Sc", "4i", 0.3738, 0, 0.3088], ["Ni", "4i", 0.3038, 0, 0.6243], ["Ge", "4i", 0.081, 0, 0.3935], ["Ge", "4i", 0.2953, 0, 0.9261]], "relaxed_in": "r²SCAN", "starting_structure": "a calculated one from the Alexandria database"}, "values": {"sites": {"Sc1": {"Vzz_1e21_V_per_m2": 0.96, "asymmetry": 0.69, "Vzz_axis": "at 52° to its shortest bond (to Ge)", "isotope": "45Sc", "quadrupole_coupling_size_MHz": 5.1, "highest_NQR_line_MHz": 1.04}, "Sc2": {"Vzz_1e21_V_per_m2": -0.82, "asymmetry": 0.54, "Vzz_axis": "towards a neighbouring Ni", "isotope": "45Sc", "quadrupole_coupling_size_MHz": 4.36, "highest_NQR_line_MHz": 0.906}, "Ni": {"Vzz_1e21_V_per_m2": 1.24, "asymmetry": 0.23, "isotope": "61Ni", "quadrupole_coupling_size_MHz": 4.86, "highest_NQR_line_MHz": 2.45}, "Ge1": {"Vzz_1e21_V_per_m2": 10.1, "asymmetry": 0.54, "isotope": "73Ge", "quadrupole_coupling_size_MHz": 48.0, "highest_NQR_line_MHz": 7.81}, "Ge2": {"Vzz_1e21_V_per_m2": -12.8, "asymmetry": 0.02, "isotope": "73Ge", "quadrupole_coupling_size_MHz": 60.8, "highest_NQR_line_MHz": 10.1}}}, "ground_state": {"method": "r²SCAN", "program": "our DFT code", "energy_above_hull_meV_per_atom": 0, "magnetic_order": "none"}, "notes_on_the_results": {"notes": ["At Ni, Ge1 and Ge2, a coarser mesh of k-points may change the gradient by up to a quarter, or by 0.04 × 10²¹ V/m² where it is small."]}, "run_times": {"this_property": ["Our DFT code, r²SCAN single point with electric field gradients, 2 runs (9 atoms): 23 s (1,280 k-points) and 58 s (2,880 k-points) on 16 vCPUs (AMD EPYC)."]}}